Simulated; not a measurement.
{"formula": "Mn5Cr(PO4)6", "space_group": "P1", "property": "effective masses", "method": {"name": "r²SCAN+U without spin–orbit coupling or phonons, as the bare bands' conductivity masses, averaged over each edge's carriers at 300 K", "program": "The DFT code and BoltzTraP2 26.3.1"}, "notes": ["A carrier's mass is the harmonic mean over directions.", "The distance to the next band is the least at one k-point, among the states within 0.1 eV of the edge.", "A density-of-states mass is that of one band with both spins which would hold as many carriers.", "The moments are held in their order, which a real crystal may have lost at 300 K. Another order, even of nearly the same energy, can halve or double a heavy mass.", "Values are capped at 50 mₑ. A heavier mass is only rough, and the interpolation's noise can make it far too light.", "These masses can depend strongly on the U, and with the same U two codes differed by a quarter in one of our tests. Real carriers in such a crystal may hop as small polarons, which are left out.", "Coordinates of k are in the reciprocal axes of the conventional cell.", "The remaining notes are on the crystal's structure and ground state.", "In our tests on oxides, the gap in r²SCAN with a U missed measured ones by 0.5 eV on average, and was about as often too wide as too narrow.", "r²SCAN+U can choose the wrong magnetic order, or give one to a crystal that really has none.", "With a U, an order of the d orbitals can distort a crystal far more than it really does."], "caution": "Some of these results are doubtful; see the notes after them.", "structure": {"cell": {"a": 8.409, "b": 8.418, "c": 8.442, "alpha": 60.41, "beta": 60.43, "gamma": 89.83}, "sites": [["Mn", "1a", 0, 0, 0], ["Mn", "1a", 0.0679, 0.3527, 0.2971], ["Mn", "1a", 0.141, 0.7123, 0.5762], ["Mn", "1a", 0.4996, 0.4966, 0.0056], ["Mn", "1a", 0.5726, 0.8553, 0.2919], ["Cr", "1a", 0.6445, 0.2129, 0.5748], ["P", "1a", 0.3188, 0.1034, 0.0829], ["P", "1a", 0.3207, 0.4009, 0.494], ["P", "1a", 0.321, 0.814, 0.7908], ["P", "1a", 0.8141, 0.6009, 0.5112], ["P", "1a", 0.8205, 0.891, 0.7909], ["P", "1a", 0.8243, 0.3202, 0.0749], ["O", "1a", 0.0023, 0.6682, 0.4806], ["O", "1a", 0.0046, 0.4822, 0.8561], ["O", "1a", 0.0073, 0.8568, 0.6663], ["O", "1a", 0.1324, 0.0574, 0.1043], ["O", "1a", 0.1351, 0.2441, 0.6937], ["O", "1a", 0.1363, 0.8408, 0.9302], ["O", "1a", 0.3116, 0.2695, 0.1188], ["O", "1a", 0.3145, 0.6135, 0.9593], ["O", "1a", 0.3174, 0.4346, 0.2958], ["O", "1a", 0.3259, 0.797, 0.6125], ["O", "1a", 0.3262, 0.9333, 0.2724], ["O", "1a", 0.3293, 0.5974, 0.4714], ["O", "1a", 0.4998, 0.1519, 0.8723], ["O", "1a", 0.5033, 0.3677, 0.4756], ["O", "1a", 0.5033, 0.9739, 0.6602], ["O", "1a", 0.635, 0.355, 0.1085], ["O", "1a", 0.6353, 0.5239, 0.7408], ["O", "1a", 0.6387, 0.7327, 0.9062], ["O", "1a", 0.7856, 0.7632, 0.3462], ["O", "1a", 0.8045, 0.8995, 0.9766], ["O", "1a", 0.8106, 0.1266, 0.0959], ["O", "1a", 0.8345, 0.0872, 0.6148], ["O", "1a", 0.8363, 0.4385, 0.4733], ["O", "1a", 0.8398, 0.2989, 0.2581]], "relaxed_in": "r²SCAN+U (U = 1.7 eV on Mn and 1 eV on Cr)", "starting_structure": "a calculated one from the Materials Project"}, "values": {"electron_mass_mₑ": 1.2, "electron_masses_by_direction_mₑ": {"at 4° from [1−10]": 0.75, "at 4° from [110]": 0.91, "normal to the ab plane": "over 50"}, "electron_density_of_states_mass_mₑ": 1.6, "effective_density_of_conduction_states_at_300_K_per_cm3": 5.1e+19, "conduction_bottom_at": "zone-boundary point k = (0, 0, 0.5)", "distance_to_the_next_conduction_band_of_its_spin_eV": 0.46, "distance_to_the_conduction_bottom_of_the_other_spin_eV": 0.25, "hole_mass_mₑ": 4.1, "hole_masses_by_direction_mₑ": {"at 10° from the normal to the ab plane": 1.9, "at 14° from [110]": 6.7, "at 11° from [1−10]": 18}, "hole_density_of_states_mass_mₑ": 4.4, "effective_density_of_valence_states_at_300_K_per_cm3": 2.3e+20, "valence_top_at": "zone-boundary point k = (0.5, 0, 0)", "distance_to_the_next_valence_band_of_its_spin_eV": 0.31, "distance_to_the_valence_top_of_the_other_spin_eV": 0.23}, "ground_state": {"method": "r²SCAN+U", "program": "dft", "energy_above_hull_meV_per_atom": 48, "magnetic_order": "ferrimagnetic"}, "notes_on_the_results": {"notes": ["Electrons, whose edge lies at the zone-boundary point k = (0, 0, 0.5): 0.75 mₑ at 4° from [1−10], 0.91 at 4° from [110] and 62 normal to the ab plane, with a harmonic mean of 1.22. Their density-of-states mass, that of one band with both spins which would hold as many carriers as all their valleys do, is 1.61 mₑ. At the edge's own wavevector, the next band of its spin lies 0.56 eV higher. Among the states within 0.1 eV of the edge, that vertical distance falls to about 0.46 eV. The other spin's edge lies about 0.25 eV higher.", "HSE06 puts the valence top at zone-boundary point k = (0, 0.5, 0), so the holes' masses may differ from these.", "The gap of these bands, 0.74 eV, is well under HSE06's, 2.05, but HSE06 can overstate the gaps of such compounds, so either may be the nearer.", "The remaining notes are on the crystal's structure and ground state.", "The crystal's relaxation began in space group R3 with 36 atoms in the primitive cell, and didn't keep that symmetry."], "on_the_method": {"known_error": "We have no test on magnets or on bands as narrow as its holes', whose masses depend strongly on the functional and the U, and whose real carriers often hop as small polarons."}}, "run_times": {"this_property": ["r²SCAN+U single point with band energies, 5 runs (36 atoms, 144 k-points, spin-polarised): from 2.5 min (bands at 63 k-points) to 7.5 min (bands at 320 k-points) on 16 vCPUs (AMD EPYC), summing to 25 min.", "BoltzTraP2, band interpolation and Boltzmann transport (36 atoms, 9 bands, 584 irreducible k-points): 7 s on 4 vCPUs (AMD EPYC).", "Together these used 6.7 vCPU-hours."]}}